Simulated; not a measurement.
{"formula": "CuRuF5", "space_group": "Imm2", "property": "band gap", "method": {"name": "HSE06, without phonons or spin–orbit coupling", "program": "dft", "known_error": "In our tests on 44 magnetic insulators of 3d metals, HSE06 missed the measured gap, mostly an edge of absorption, by 0.7 eV on average, and was usually too wide."}, "notes": ["The least direct gap is taken within one spin.", "HSE06's band edges were sought on its k-mesh, at points where the ground state's bands lie at or near their edges, and where its own levels pointed to a narrower gap. So a place that symmetry doesn't fix is usually taken from those bands, and is only rough.", "Coordinates of k are in the reciprocal axes of the conventional cell.", "The remaining notes are on the crystal's structure and ground state.", "Without a U, r²SCAN can turn an insulating oxide or halide with moments into a metal.", "r²SCAN can give a metal moments that are too large, or that the real one lacks, and can choose the wrong order."], "caution": "The crystal's structure or ground state is in some doubt; see the notes after the results.", "values": {"band_gap_eV": 0.21, "gap_type": "indirect", "valence_top_at": "zone-boundary point k = (0, 0.5, 0.5)", "conduction_bottom_at": "Γ", "least_direct_gap_eV": 0.55, "least_direct_gap_at": "near k = (0, 0, 0.5)"}, "structure": {"cell": {"a": 6.435, "b": 7.603, "c": 3.934}, "sites": [["Cu", "2a", 0, 0, 0], ["Ru", "2b", 0, 0.5, 0.0635], ["F", "2b", 0, 0.5, 0.5636], ["F", "4c", 0.199, 0, 0.5611], ["F", "4d", 0, 0.2446, 0.0835]], "relaxed_in": "r²SCAN", "starting_structure": "a calculated one from the Alexandria database"}, "ground_state": {"method": "r²SCAN", "program": "dft", "energy_above_hull_meV_per_atom": 90, "band_gap_eV": 0.0, "magnetic_order": "ferromagnetic"}, "notes_on_the_results": {"notes": ["Both edges belong to the minority spin.", "The remaining notes are on the crystal's structure and ground state.", "The ground state leaves out spin–orbit coupling, which is strong on Ru, and can change or remove the moments, and with them the order and any gap."]}, "run_times": {"this_property": ["HSE06 single point with band energies, 3 runs (7 atoms, 192 k-points, spin-polarised): from 37 s to 45 s (both of those: bands at 13 k-points) on 16 vCPUs (AMD EPYC), summing to 2.0 min.", "PBEsol+U single point, 2 runs (7 atoms, 32 k-points, spin-polarised): 6 to 7 s each on 4 vCPUs (AMD EPYC).", "PBEsol+U search for the lowest filling of the orbitals (7 atoms, 32 k-points, spin-polarised, light settings): 2.3 min on 4 vCPUs (AMD EPYC).", "Together these used 43 vCPU-minutes."]}}